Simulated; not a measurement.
{"formula": "MgPd2In", "space_group": "P4/mmm", "property": "orbital make-up of the electronic states", "method": {"name": "r²SCAN, with Löwdin's projections of the states", "program": "our DFT code", "known_error": "In our tests on 61 crystals, our DFT code and VASP agreed within 0.05 eV on a centre and 1 point on a share nine times in ten, but another choice of orbitals often changes a share by 10 to 60% of itself, and typically moves a centre by 0.1 eV, or by 0.3 for an early metal's d and 0.7 for a metal's p."}, "notes": ["Our DFT code projects the states on free atoms' orbitals, made orthogonal by Löwdin's method, and our own script averages over energy, so counts and shares are approximate.", "A shell's centre is the mean energy of the middle 80% of its filled states, over all its element's atoms, and its marks are the means around their 10% and 90% points. Its count includes its share of the bonds, so a formally empty shell has one too.", "Energies are from the Fermi level, and states are counted down to −12 eV, or −17 for In 5s and In 5p. A shell may have gaps between its marks, so its centre is a mean and needn't be a level. Weight in a distant band can pull a mark far out, and the centre too.", "Densities of states are of both spins, and are converged to about 5%, except beside narrow peaks and in dips. Those at the Fermi level are averaged over about 0.1 eV, so beside a steep edge they take in its tail.", "The rest of the states lies in shells that aren't named, such as most elements' outer s, or in no orbital, as between the atoms. Most metals' empty p shells aren't projected on, so their neighbours' counts and shares take in part of that weight.", "These states are calculated without spin–orbit coupling, which would split In 5p."], "values": {"filled_shells": {"Pd 4d": {"electrons_per_atom": 9.5, "centre_eV": -3.26, "lower_mark_eV": -4.6, "upper_mark_eV": -2.1}, "In 5s": {"electrons_per_atom": 1.1, "centre_eV": -6.63, "lower_mark_eV": -8.5, "upper_mark_eV": -2.2}, "In 5p": {"electrons_per_atom": 2.5, "centre_eV": -3.45, "lower_mark_eV": -6.4, "upper_mark_eV": -0.5}}, "states_at_the_fermi_level_per_eV_per_atom": 0.35, "mean_states_per_eV_per_atom_in_ranges_from_the_fermi_level": {"−1.5 to 0 eV": 0.32, "−0.3 to 0 eV": 0.37, "0 to 0.3 eV": 0.34, "0 to 1.5 eV": 0.28}, "shares_at_the_fermi_level_percent": {"In 5p": 31, "Pd 4d": 30, "In 5s": 6, "the rest": 32}, "states_at_the_fermi_level_per_eV_per_atom_of_its_element": {"Pd 4d": 0.21, "In 5s": 0.089, "In 5p": 0.45}}, "structure": {"cell": {"a": 4.503, "c": 3.277}, "sites": [["Mg", "1a", 0, 0, 0], ["Pd", "2e", 0, 0.5, 0.5], ["In", "1c", 0.5, 0.5, 0]], "relaxed_in": "r²SCAN", "starting_structure": "a calculated one from the Open Quantum Materials Database"}, "ground_state": {"method": "r²SCAN", "program": "our DFT code", "energy_above_hull_meV_per_atom": 12, "magnetic_order": "none"}, "notes_on_the_results": {"notes": ["Within 1.5 eV of the Fermi level the density of states, per eV and atom and averaged over about 0.1 eV, is highest (0.46) at −0.60 eV. It stays above half of that from −1.08 to +1.43 eV. Within 1.5 eV of the Fermi level it is lowest (0.18) at −1.20 eV.", "The remaining notes are on the crystal's structure and ground state.", "The crystal lies 12 meV per atom above another structure of this formula, one from the Materials Project in space group Fm-3m."]}, "run_times": {"this_property": ["Our DFT code, r²SCAN single point with density of states (4 atoms, 704 k-points, 4,500-point k-mesh for the density of states): 19 s on 4 vCPUs (AMD EPYC)."]}}